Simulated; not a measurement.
{"series": "Core levels after a step on several surfaces: first Hf(NEt₂)₄ binds at X–H and loses NEt₂ as HNEt₂; and in this step the grafted group loses NEt₂ as HNEt₂ to another X–H", "what_changes": "the surface", "about": "These values are gathered from the members' own records, and the series may have further members that aren't given here. A pair of members is compared in the methods that have both. The methods disagree on it if two put it in opposite orders, each by more than any stated margin, and it's otherwise too close to tell if one is within that margin. Signs are counted likewise. A percentage is null where the mean size is within the margin. Agreement between methods doesn't show that they're right.", "quantities": [{"quantity": "Hf 4f7/2 binding energy from the clean face's vacuum level, in eV", "methods_and_checks": ["Plane-wave PAW DFT in VASP 6.6.1, as the difference of total energies with and without a core hole, corrected on a surface for the hole's periodic images. Each functional takes the same structure, which r²SCAN+rVV10 in our DFT code relaxed, mostly from a learned potential's proposal. Each element's binding energies are tied to one measured line, so the functionals' agreement on their size shows little, and it's their changes between members that test them. The runs have a frozen core, and on our test molecules r²SCAN's 2p shifts of Al, Si, P and S were on average 6 to 7% larger than all-electron PySCF's, by up to 0.6 eV, and some metals' were off by as large a share or more. A small shift whose initial- and final-state parts nearly cancel can be off by a larger one. A member with unlike atoms of an element gives the sort that its note names. Unless the quantity names an element, that atom can be of another element from one member to the next, as the one that binds comes first. Outside metals each face has its own zero, its vacuum level, so a change of binding energy between faces includes that of their potentials, and spectra wouldn't show it as it stands. Members can differ in their site and coverage, and their own records have the known errors."], "members": [{"member": "amorphous SiO₂ with 4.1 OH per nm²", "note": "4f7/2 of Hf in C8H20HfN2, bonded to 2 N, and to 2 O of the surface; its sort is unchecked against measurements", "r²SCAN": 21.02, "HSE06": 21.02, "PBEsol": 20.71}, {"member": "hydroxylated monoclinic HfO₂(-111), with 2.3 terminal OH and 2.3 bridging OH per nm²", "note": "4f7/2 of Hf in C8H20HfN2, bonded to 2 N, and to 4 O of the surface; its sort is unchecked against measurements", "r²SCAN": 20.34, "HSE06": 20.31, "PBEsol": 20.05}], "agreement": {"margin": 0.1, "all methods": {"on_each_member's_sign": {"agree": 2, "disagree": 0}, "on_each_pair's_order": {"agree": 1, "disagree": 0}}, "HSE06 against r²SCAN": {"on_each_member's_sign": {"agree": 2, "disagree": 0}, "on_each_pair's_order": {"agree": 1, "disagree": 0}, "mean_difference": -0.015, "mean_absolute_difference_as_percent_of_the_mean_size": 0.1, "mean_absolute_difference_in_changes_between_members_as_percent_of_their_mean_size": 4.4}, "PBEsol against r²SCAN": {"on_each_member's_sign": {"agree": 2, "disagree": 0}, "on_each_pair's_order": {"agree": 1, "disagree": 0}, "mean_difference": -0.3, "mean_absolute_difference_as_percent_of_the_mean_size": 1.5, "mean_absolute_difference_in_changes_between_members_as_percent_of_their_mean_size": 2.9}}}, {"quantity": "N 1s binding energy from the clean face's vacuum level, in eV", "methods_and_checks": ["Plane-wave PAW DFT in VASP 6.6.1, as the difference of total energies with and without a core hole, corrected on a surface for the hole's periodic images. Each functional takes the same structure, which r²SCAN+rVV10 in our DFT code relaxed, mostly from a learned potential's proposal. Each element's binding energies are tied to one measured line, so the functionals' agreement on their size shows little, and it's their changes between members that test them. The runs have a frozen core, and on our test molecules r²SCAN's 2p shifts of Al, Si, P and S were on average 6 to 7% larger than all-electron PySCF's, by up to 0.6 eV, and some metals' were off by as large a share or more. A small shift whose initial- and final-state parts nearly cancel can be off by a larger one. A member with unlike atoms of an element gives the sort that its note names. Unless the quantity names an element, that atom can be of another element from one member to the next, as the one that binds comes first. Outside metals each face has its own zero, its vacuum level, so a change of binding energy between faces includes that of their potentials, and spectra wouldn't show it as it stands. Members can differ in their site and coverage, and their own records have the known errors."], "members": [{"member": "amorphous SiO₂ with 4.1 OH per nm²", "note": "1s of N in C8H20HfN2, bonded to 2 C and Hf; its sort is unchecked against measurements", "r²SCAN": 402.71, "HSE06": 402.79, "PBEsol": 402.86}, {"member": "hydroxylated monoclinic HfO₂(-111), with 2.3 terminal OH and 2.3 bridging OH per nm²", "note": "1s of N in C8H20HfN2, bonded to 2 C and Hf, and to Hf of the surface; its sort is unchecked against measurements", "r²SCAN": 402.68, "HSE06": 402.79, "PBEsol": 402.85}], "agreement": {"margin": 0.1, "all methods": {"on_each_member's_sign": {"agree": 2, "disagree": 0}, "on_each_pair's_order": {"agree": 0, "disagree": 0, "too_close_to_tell": 1}}, "HSE06 against r²SCAN": {"on_each_member's_sign": {"agree": 2, "disagree": 0}, "on_each_pair's_order": {"agree": 0, "disagree": 0, "too_close_to_tell": 1}, "mean_difference": 0.095, "mean_absolute_difference_as_percent_of_the_mean_size": 0.0, "mean_absolute_difference_in_changes_between_members_as_percent_of_their_mean_size": null}, "PBEsol against r²SCAN": {"on_each_member's_sign": {"agree": 2, "disagree": 0}, "on_each_pair's_order": {"agree": 0, "disagree": 0, "too_close_to_tell": 1}, "mean_difference": 0.16, "mean_absolute_difference_as_percent_of_the_mean_size": 0.0, "mean_absolute_difference_in_changes_between_members_as_percent_of_their_mean_size": null}}}, {"quantity": "C 1s binding energy from the clean face's vacuum level, in eV", "methods_and_checks": ["Plane-wave PAW DFT in VASP 6.6.1, as the difference of total energies with and without a core hole, corrected on a surface for the hole's periodic images. Each functional takes the same structure, which r²SCAN+rVV10 in our DFT code relaxed, mostly from a learned potential's proposal. Each element's binding energies are tied to one measured line, so the functionals' agreement on their size shows little, and it's their changes between members that test them. The runs have a frozen core, and on our test molecules r²SCAN's 2p shifts of Al, Si, P and S were on average 6 to 7% larger than all-electron PySCF's, by up to 0.6 eV, and some metals' were off by as large a share or more. A small shift whose initial- and final-state parts nearly cancel can be off by a larger one. A member with unlike atoms of an element gives the sort that its note names. Unless the quantity names an element, that atom can be of another element from one member to the next, as the one that binds comes first. Outside metals each face has its own zero, its vacuum level, so a change of binding energy between faces includes that of their potentials, and spectra wouldn't show it as it stands. Members can differ in their site and coverage, and their own records have the known errors."], "members": [{"member": "amorphous SiO₂ with 4.1 OH per nm²", "note": "1s of C in C8H20HfN2, bonded to 2 H, N and C; its sort is unchecked against measurements", "r²SCAN": 290.58, "HSE06": 290.63, "PBEsol": 290.55}, {"member": "hydroxylated monoclinic HfO₂(-111), with 2.3 terminal OH and 2.3 bridging OH per nm²", "note": "1s of C in C8H20HfN2, bonded to 2 H, N and C; its sort is unchecked against measurements", "r²SCAN": 290.11, "HSE06": 290.15, "PBEsol": 290.1}], "agreement": {"margin": 0.1, "all methods": {"on_each_member's_sign": {"agree": 2, "disagree": 0}, "on_each_pair's_order": {"agree": 1, "disagree": 0}}, "HSE06 against r²SCAN": {"on_each_member's_sign": {"agree": 2, "disagree": 0}, "on_each_pair's_order": {"agree": 1, "disagree": 0}, "mean_difference": 0.045, "mean_absolute_difference_as_percent_of_the_mean_size": 0.0, "mean_absolute_difference_in_changes_between_members_as_percent_of_their_mean_size": 2.1}, "PBEsol against r²SCAN": {"on_each_member's_sign": {"agree": 2, "disagree": 0}, "on_each_pair's_order": {"agree": 1, "disagree": 0}, "mean_difference": -0.02, "mean_absolute_difference_as_percent_of_the_mean_size": 0.0, "mean_absolute_difference_in_changes_between_members_as_percent_of_their_mean_size": 4.3}}}, {"quantity": "shift from the substrate's own line, of a surface atom that the species has changed, in eV", "methods_and_checks": ["Plane-wave PAW DFT in VASP 6.6.1, as the difference of total energies with and without a core hole, corrected on a surface for the hole's periodic images. Each functional takes the same structure, which r²SCAN+rVV10 in our DFT code relaxed, mostly from a learned potential's proposal. Each element's binding energies are tied to one measured line, so the functionals' agreement on their size shows little, and it's their changes between members that test them. The runs have a frozen core, and on our test molecules r²SCAN's 2p shifts of Al, Si, P and S were on average 6 to 7% larger than all-electron PySCF's, by up to 0.6 eV, and some metals' were off by as large a share or more. A small shift whose initial- and final-state parts nearly cancel can be off by a larger one. A member with unlike atoms of an element gives the sort that its note names. Unless the quantity names an element, that atom can be of another element from one member to the next, as the one that binds comes first. Outside metals each face has its own zero, its vacuum level, so a change of binding energy between faces includes that of their potentials, and spectra wouldn't show it as it stands. Members can differ in their site and coverage, and their own records have the known errors."], "members": [{"member": "amorphous SiO₂ with 4.1 OH per nm²", "note": "1s of surface O bonded to Si, and to Hf of the species; its sort is unchecked against measurements", "r²SCAN": -1.72, "HSE06": -1.69, "PBEsol": -1.65}, {"member": "hydroxylated monoclinic HfO₂(-111), with 2.3 terminal OH and 2.3 bridging OH per nm²", "note": "1s of surface O bonded to Hf, and to Hf of the species; its sort is unchecked against measurements", "r²SCAN": -1.16, "HSE06": -1.2, "PBEsol": -1.13}], "agreement": {"margin": 0.1, "all methods": {"on_each_member's_sign": {"agree": 2, "disagree": 0}, "on_each_pair's_order": {"agree": 1, "disagree": 0}}, "HSE06 against r²SCAN": {"on_each_member's_sign": {"agree": 2, "disagree": 0}, "on_each_pair's_order": {"agree": 1, "disagree": 0}, "mean_difference": -0.005, "mean_absolute_difference_as_percent_of_the_mean_size": 2.4, "mean_absolute_difference_in_changes_between_members_as_percent_of_their_mean_size": 12.5}, "PBEsol against r²SCAN": {"on_each_member's_sign": {"agree": 2, "disagree": 0}, "on_each_pair's_order": {"agree": 1, "disagree": 0}, "mean_difference": 0.05, "mean_absolute_difference_as_percent_of_the_mean_size": 3.5, "mean_absolute_difference_in_changes_between_members_as_percent_of_their_mean_size": 7.1}}}]}